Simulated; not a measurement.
{"formula": "K3Tl3SnO8", "space_group": "R-3m", "property": "band gap", "method": {"name": "HSE06, without phonons or spin–orbit coupling, but for the values that name the coupling", "program": "dft", "known_error": "In our tests on 31 oxides and halides of Zn, Cd, Ga, In, Ge, Sn or Sb, HSE06's gap was nearly always narrower than the measured one, by 0.55 eV on average."}, "notes": ["The change that spin–orbit coupling makes to the gap is from HSE06 made self-consistent with it.", "Coordinates of k are in the reciprocal axes of the conventional cell."], "values": {"band_gap_eV": 2.3, "gap_type": "indirect", "valence_top_at": "zone-boundary point k = (0, 0, 1.5)", "conduction_bottom_at": "Γ", "least_direct_gap_eV": 2.41, "least_direct_gap_at": "Γ", "band_gap_with_spin_orbit_eV": 2.29, "least_direct_gap_with_spin_orbit_eV": 2.41}, "structure": {"cell": {"a": 6.73, "c": 18.758}, "sites": [["K", "9d", 0.5, 0, 0.5], ["Tl", "9e", 0.5, 0, 0], ["Sn", "3a", 0, 0, 0], ["O", "6c", 0, 0, 0.2702], ["O", "18h", 0.1523, 0.8477, 0.0604]], "relaxed_in": "r²SCAN", "starting_structure": "a calculated one from the Alexandria database"}, "ground_state": {"method": "r²SCAN", "program": "dft", "energy_above_hull_meV_per_atom": 1, "band_gap_eV": 1.45, "band_gap_with_spin_orbit_eV": 1.45, "magnetic_order": "none"}, "run_times": {"this_property": ["HSE06 single point (15 atoms, 4×4×4 k-mesh): 39 s on 16 vCPUs (Intel Xeon).", "HSE06 single point with band energies (15 atoms, 16 k-points, bands at 1 k-point): 8 s on 16 vCPUs (AMD EPYC).", "HSE06+SOC single point with band energies (15 atoms, 16 k-points, bands at 1 k-point): 45 s on 16 vCPUs (AMD EPYC).", "Together these used 25 vCPU-minutes."]}}